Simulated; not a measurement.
{"formula": "Bi6Ti3TeO18", "space_group": "P1", "property": "point defect", "of": {"defect": "Ti on Te's site"}, "method": {"name": "DD-RSH-CAM supercell at one k-point, with the atoms held where r²SCAN left them after a search in PBEsol, and corrected for its size", "program": "VASP 6.6.1, with our DFT code for the band gap and the permittivities, and pydefect 0.10.1 for the correction"}, "notes": ["Charges from +4 to −2 were calculated, in a supercell of 112 atoms whose images lie 10.8 Å apart. There, at one mean-value k-point, away from Γ, VASP relaxed 22 defect structures with PBEsol, and then, with r²SCAN, the best at each charge that the defect held. A relaxation stops, often at its first step in the second functional, once it is predicted to gain under 4 meV more in the first or 8 meV in the second, and that gain is counted. One that runs out of steps may have up to 50 meV left. The size correction (after Kumagai and Oba) uses a static permittivity of 50 to 73 by axis.", "VASP then ran DD-RSH-CAM on six of the defect's structures and on the perfect cell, with the atoms held. Those are the states that were stable in r²SCAN or might become so, with any other spin that lay lowest in PBEsol but that neither of the two could hold, and the hybrid hasn't tested any other charge. The valence-band top is the perfect cell's highest level, moved by r²SCAN's step from its k-point to the true top, and the gap of 4.4 eV is DD-RSH-CAM's by our DFT code. These values leave out spin–orbit coupling, which narrows the ground state's gap by 0.03 eV. DD-RSH-CAM's share of exact exchange falls from 100% at short range to 17% at long range, which is the inverse of the crystal's electronic permittivity, and is half way between at 0.3 Å. Where a band edge is made of d levels whose shell isn't full, DD-RSH-CAM's gap can be far too wide: by 1 to 3 eV in the monoxides from MnO to NiO (Liu et al., 2020, J. Phys.: Condens. Matter 32, 015502). In our tests it is 0.7 eV too wide in TiO₂, whose shell is empty, and in LiCoO₂, whose cobalt has no moment, it is 6.5 eV where HSE06 gives 4.2.", "Where Ti has a partly filled d or f shell, its levels are less sure, since its structures and spins come from semilocal functionals, and a hybrid too can misplace such a shell.", "This Ti has no valence electron left to give once the defect's charge is −2, so at 0 and +4 the further holes are on the host's atoms. Only the nearest neighbours are listed, so longer bonds may be left out."], "caution": "Some of these results are doubtful; see the notes after them.", "structure": {"cell": {"a": 5.355, "b": 5.39, "c": 13.001, "alpha": 90.06, "beta": 101.88, "gamma": 90.17}, "sites": [["Bi", "1a", 0, 0, 0], ["Bi", "1a", 0.069, 0.4882, 0.2043], ["Bi", "1a", 0.2771, 0.4822, 0.6084], ["Bi", "1a", 0.4698, 0.5054, 0.0008], ["Bi", "1a", 0.6044, -0.0001, 0.2019], ["Bi", "1a", 0.7654, 0.0079, 0.6141], ["Ti", "1a", 0.1909, 0.0474, 0.4177], ["Ti", "1a", 0.3586, 0.0377, 0.7761], ["Ti", "1a", 0.8703, 0.5439, 0.7802], ["Te", "1a", 0.6909, 0.5577, 0.4242], ["O", "1a", 0.0495, 0.0741, 0.2794], ["O", "1a", 0.0679, 0.281, 0.7287], ["O", "1a", 0.1135, 0.7778, 0.7322], ["O", "1a", 0.2752, 0.2644, 0.098], ["O", "1a", 0.287, 0.7645, 0.0971], ["O", "1a", 0.3372, 0.0809, 0.5824], ["O", "1a", 0.3895, 0.3635, 0.4119], ["O", "1a", 0.3886, 0.0427, 0.9122], ["O", "1a", 0.4837, 0.8557, 0.4077], ["O", "1a", 0.5686, 0.3401, 0.7514], ["O", "1a", 0.6441, 0.84, 0.7543], ["O", "1a", 0.6802, 0.5479, 0.2782], ["O", "1a", 0.6973, 0.5858, 0.5755], ["O", "1a", 0.7744, 0.2676, 0.0978], ["O", "1a", 0.7858, 0.7655, 0.0991], ["O", "1a", 0.9228, 0.287, 0.4628], ["O", "1a", 0.9734, 0.5407, 0.9157], ["O", "1a", 0.9861, 0.7785, 0.452]], "relaxed_in": "r²SCAN", "starting_structure": "a guess, made by putting other elements into another crystal's structure, and relaxing or resizing it with learned potentials"}, "values": {"host_band_gap_eV": 4.41, "stable_charges": null, "transition_levels": [{"charges": "+3/+1", "above_valence_band_eV": null, "below_conduction_band_eV": null}, {"charges": "+1/0", "above_valence_band_eV": null, "below_conduction_band_eV": null}, {"charges": "0/-2", "above_valence_band_eV": null, "below_conduction_band_eV": null}]}, "ground_state": {"method": "r²SCAN", "program": "our DFT code", "energy_above_hull_meV_per_atom": 0, "magnetic_order": "none"}, "notes_on_the_results": {"notes": ["A charge of +4 isn't counted, since its last carriers may belong to the host, and stay near the defect only in so small a cell. But it may be a real state of the defect.", "As the Fermi level rises through the gap, the defect's charge seems to go from +4 to +3, then +1, then 0, then −2. (+4/+3) isn't settled, and came out 0.66 eV above the valence-band top and 3.75 eV below the conduction-band bottom. (+3/+1) isn't settled, and came out 0.96 eV above the valence-band top and 3.44 eV below the conduction-band bottom. It takes more than one electron at once, but there the charge +2 lies 0.08 eV higher, so near that a negative U isn't shown. (+1/0) isn't settled, and came out 1.18 eV above the valence-band top and 3.23 eV below the conduction-band bottom. (0/−2) isn't settled: at a charge of −1, the search for a trapped hole found only one that has at most a quarter of its orbital on any one atom, and whose depth this method can't give. Such a carrier can still be a small polaron that one atom shares with its neighbours. By r²SCAN or r²SCAN+rVV10, with the self-interaction taken out, most that we examined had over two thirds of their orbital on seven atoms. Whatever that state's energy, the charges 0 and −2 cross 1.38 eV above the valence-band top and 3.02 eV below the conduction-band bottom. The charge of 0 may not be stable at all, since the state at a charge of −1 may lie lower.", "Counting from the valence-band top, the study from r²SCAN's energies, in HSE06's gap of 3.7 eV, has (+3/+1) at 0.74 eV; (+1/−2) unsettled at 0.78 eV. That puts (+3/+1) 3.01 eV below HSE06's conduction-band bottom. Not all of that study's levels are settled.", "At a charge of −2, it has 6 O at 1.83 to 2.21 Å, where Te had 6 O at 1.89 to 1.97 Å. At a charge of 0, it has 6 O at 1.86 to 2.01 Å, where Te had 6 O at 1.89 to 1.97 Å, and one O atom has moved 1.3 Å off its site, and two O have formed a bond of 1.48 Å. At a charge of +1, with one unpaired electron and 79% of the atoms' spin on two O, it has 6 O at 1.83 to 2.10 Å, where Te had 6 O at 1.89 to 1.97 Å, and lies 0.3 Å off the site, and one O atom has moved 1.4 Å off its site, and two O have formed a bond of 1.40 Å. At a charge of +3, with one unpaired electron and 80% of the atoms' spin on two O, it has 6 O at 1.82 to 2.13 Å, where Te had 6 O at 1.89 to 1.97 Å, and lies 0.3 Å off the site, and one O atom has moved 1.3 Å off its site, and two O have formed a bond of 1.40 Å. At a charge of +4, it has 6 O at 1.84 to 2.20 Å, where Te had 6 O at 1.89 to 1.97 Å, and lies 0.3 Å off the site, and one O atom has moved 1.3 Å off its site, and two O have formed a bond of 1.42 Å.", "At a charge of +1, DD-RSH-CAM leaves a force of 3.2 eV/Å, net of any in the perfect cell, on an atom, so that state might gain up to some tenths of an eV by relaxing.", "The remaining notes are on the crystal's structure and ground state.", "Without spin–orbit coupling, a wide gap in r²SCAN of an oxide of Bi is typically within about 10% of the measured edge of absorption."], "on_the_method": {"known_error": "This sort of defect wasn't checked systematically, but donors' levels deeper than 0.1 eV were 0.4 eV from measured ones on average, and anion vacancies' 0.2 eV."}}, "run_times": {"this_property": ["Our DFT code, r²SCAN DFPT permittivity and Born charges with their ground state (28 atoms, 40 k-points, further k-points of its own for the field's response): 35 s on 16 vCPUs (AMD EPYC).", "Our DFT code, RPA@r²SCAN dielectric matrix at one q-point with its ground state (28 atoms, 2 k-points, 1,532 empty bands, 150 eV screening cutoff): 99 s on 16 vCPUs (Intel Xeon).", "Our DFT code, DD-RSH-CAM single point (28 atoms, 30 k-points): 5.5 min on 16 vCPUs (AMD EPYC).", "Our DFT code, DD-RSH-CAM's screened stand-in single point with band energies (28 atoms, 30 k-points, bands at 5 k-points): 9.8 min on 16 vCPUs (AMD EPYC).", "Our DFT code, r²SCAN single point (28 atoms, 30 k-points): 14 s on 16 vCPUs (AMD EPYC).", "Our DFT code, HSE06 single point with band energies (28 atoms, 30 k-points, bands at 5 k-points): 8.2 min on 16 vCPUs (AMD EPYC).", "Our DFT code, r²SCAN single point with band energies (28 atoms, 60 k-points, bands at 4 k-points): 24 s on 16 vCPUs (AMD EPYC).", "Our DFT code, r²SCAN DFPT Γ-point phonons, permittivity and Born charges with their ground state (28 atoms, 40 k-points, further k-points of its own for the field's response): 3.9 min on 16 vCPUs (AMD EPYC).", "Our DFT code, r²SCAN DFPT Γ-point phonons with their ground state (28 atoms, 168 k-points): 23 min on 16 vCPUs (AMD EPYC).", "pydefect, finite-size charge corrections, 39 runs: 2 to 6 s each on 4 vCPUs, summing to 1.9 min.", "Its runs, timed or not, include those on the perfect crystal, and the semilocal search for the defect's structures."]}}